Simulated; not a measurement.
{"formula": "CaZn3O4", "space_group": "Cm", "property": "effective masses", "method": {"name": "r²SCAN without spin–orbit coupling or phonons, as the bare bands' conductivity masses, averaged over each edge's carriers at 300 K", "program": "The DFT code and BoltzTraP2 26.3.1", "known_error": "We have no test on bands as narrow as its holes', whose masses depend strongly on the functional, and whose real carriers often hop as small polarons, while in our tests the electrons' masses of 12 semiconductors were 8% off HSE06's."}, "notes": ["A carrier's mass is the harmonic mean over directions.", "The distance to the next band is the least at one k-point, among the states within 0.1 eV of the edge.", "The remaining notes are on the crystal's structure and ground state.", "The gap of an oxide of Zn, Cd, In or tetravalent Sn in r²SCAN is often half the real one."], "caution": "The crystal's structure or ground state is in some doubt; see the notes after the results.", "values": {"electron_mass_mₑ": 0.27, "electron_masses_by_direction_mₑ": {"along b": 0.25, "at 7° from the normal to the ab plane": 0.26, "at 7° from a": 0.29}, "electron_density_of_states_mass_mₑ": 0.26, "effective_density_of_conduction_states_at_300_K_per_cm3": 3.3e+18, "conduction_bottom_at": "Γ", "distance_to_the_next_conduction_band_eV": 4.0, "hole_mass_mₑ": 3.2, "hole_masses_by_direction_mₑ": {"along b": 1.9, "along [10−1]": 3.3, "at 20° from the normal to the ab plane": 8.1}, "hole_density_of_states_mass_mₑ": 7.0, "effective_density_of_valence_states_at_300_K_per_cm3": 4.7e+20, "valence_top_at": "Γ", "distance_to_the_next_valence_band_eV": 0.0}, "structure": {"cell": {"a": 12.103, "b": 3.374, "c": 5.784, "beta": 117.89}, "sites": [["Ca", "2a", 0, 0, 0], ["Zn", "2a", 0.2402, 0, 0.8913], ["Zn", "2a", 0.5006, 0, 0.4877], ["Zn", "2a", 0.7557, 0, 0.4133], ["O", "2a", 0.0552, 0, 0.6887], ["O", "2a", 0.3087, 0, 0.2922], ["O", "2a", 0.5742, 0, 0.2545], ["O", "2a", 0.7935, 0, 0.7895]], "relaxed_in": "r²SCAN", "starting_structure": "a calculated one from the Alexandria database"}, "ground_state": {"method": "r²SCAN", "program": "dft", "energy_above_hull_meV_per_atom": 100, "magnetic_order": "none"}, "notes_on_the_results": {"notes": ["Two bands meet at the valence top.", "The remaining notes are on the crystal's structure and ground state.", "Learned potentials relaxed some other structures of this formula and put them higher, and DFT didn't calculate them, so one may still be lower."]}, "run_times": {"this_property": ["r²SCAN single point with band energies (8 atoms, 96 k-points, bands at 137 k-points): 17 s on 4 vCPUs (AMD EPYC).", "r²SCAN single point with band energies, 4 runs (8 atoms, 96 k-points): from 6 s (bands at 284 k-points) to 9 s (bands at 320 k-points) on 16 vCPUs (AMD EPYC), summing to 32 s.", "BoltzTraP2, band interpolation and Boltzmann transport (8 atoms, 5 bands, 651 irreducible k-points): 11 s on 4 vCPUs (AMD EPYC).", "Together these used 10 vCPU-minutes."]}}